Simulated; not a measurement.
{"formula": "SrO", "space_group": "Fm-3m", "property": "a first look at the phonon spectrum and its stability", "method": {"name": "harmonic phonons in a learned potential, starting from the crystal as relaxed in r²SCAN", "program": "the learned potential PET-OMat", "settings": {"potential": "PET-OMat"}, "run_in": "PET-OMat", "by_quantity": ["standard entropy: PET-OMat, harmonic, on a structure that the potential relaxed and DFT didn't, at 298 K", "heat capacity: PET-OMat, harmonic, at constant volume, on a structure that the potential relaxed and DFT didn't, at 298 K", "highest phonon at Γ without LO–TO splitting: PET-OMat, harmonic, on a structure that the potential relaxed and DFT didn't"], "in_general": "The potential, and not DFT, relaxes the crystal. Force constants come from moving each atom in a supercell. A potential has no electric fields or spins, so the LO–TO splitting is missing. In PET-MAD, 14 of 217 non-magnetic crystals known at room temperature have imaginary modes, and nine in ten of the stable ones' entropies lie within 8% of measured ones (CRC Handbook; Robie and Hemingway, 1995). The potential gives the forces, and no DFT is run. Our own scripts relax the crystal, and find the force constants and frequencies at the calculated wavevectors. phonopy interpolates, and the scripts sum over its modes."}, "notes": ["Dispersion: every mode's frequency in cm⁻¹ along three lines from Γ, in the reciprocal axes of the conventional cell, up to the wave that doubles the primitive cell. A point with * is interpolated."], "values": {"has_no_imaginary_phonon_by_a_learned_potential": true, "lowest_optical_phonon_at_Γ_(negative_if_imaginary)_by_a_learned_potential_in_cm⁻¹": 197, "highest_phonon_at_Γ_without_the_LO_shift_by_a_learned_potential_in_cm⁻¹": 197, "lowest_phonon_among_the_waves_that_double_the_cell_(negative_if_imaginary)_by_a_learned_potential_in_cm⁻¹": 100, "most_imaginary_phonon_(negative_or_0_if_there_is_none)_by_a_learned_potential_in_cm⁻¹": 0, "top_of_the_phonon_spectrum_by_a_learned_potential_in_cm⁻¹": 442, "mean_phonon_frequency_by_a_learned_potential_in_cm⁻¹": 211, "ratio_of_the_lowest_phonon_gap's_upper_edge_to_its_lower_(1_if_there_is_no_gap)_by_a_learned_potential": 1, "zero-point_energy_by_a_learned_potential_in_meV_per_atom": 39.3, "vibrational_entropy_at_298_K_by_a_learned_potential_in_J/(K·mol_of_atoms)": 28.4, "harmonic_heat_capacity_at_298_K_by_a_learned_potential_in_J/(K·mol_of_atoms)": 22.6}, "structure": {"cell": {"a": 5.16}, "sites": [["Sr", "4a", 0, 0, 0], ["O", "4b", 0.5, 0.5, 0.5]], "relaxed_in": "r²SCAN", "starting_structure": "a measured one from the Crystallography Open Database"}, "notes_on_the_results": {"notes": ["Harmonic phonons in the learned potential PET-OMat, which learned PBE, from moving each atom in a supercell at least 18 Å across. The potential itself relaxed the crystal, to 17.61 Å³ per atom, and every value here is for that structure, which DFT didn't relax. The potential has no electric fields, so a polar insulator's LO–TO splitting is missing, and the top of its spectrum may be too low.", "Stability: no mode is imaginary at the wavevectors that were calculated, and the interpolation finds none between them, though it can miss a weak instability to a uniform strain.", "At Γ the optical modes are at 197 (×3) cm⁻¹. The whole spectrum's top is 442 cm⁻¹.", "On the zone's boundary, where a wave doubles the cell, the lowest mode at each point is 100 cm⁻¹ at L and 123 cm⁻¹ at X. The softest has 100% of its kinetic energy on Sr, and moves the atoms mostly across the wavevector. Sr moves furthest.", "The spectrum has no gap wider than 6 cm⁻¹.", "The mean frequency is 211 cm⁻¹. By element it is 138 for Sr and 284 for O. At 298 K the root-mean-square displacement along one axis is 0.079 Å for Sr and 0.090 Å for O.", "The zero-point energy is 39.3 meV per atom, and the vibrational free energy, with it, is −3 meV per atom at 298 K, −120 at 600 K and −335 at 1000 K. At 298 K the entropy is 28.4 and the heat capacity at constant volume 22.6 J/(K·mol of atoms), which is 91% of 3R. These leave out anharmonicity, thermal expansion and any part of the electrons or spins.", "Along (ζ, 0, 0), ζ = 0: 0 (×3), 197 (×3); ζ = 1/4*: 59 (×2), 82, 215 (×2), 358; ζ = 1/2: 90 (×2), 147, 218 (×2), 393; ζ = 3/4*: 114 (×2), 175, 224 (×2), 338; ζ = 1: 123 (×2), 179, 229 (×2), 303.", "Along (ζ, ζ, 0), ζ = 0: as above; ζ = 1/4: 64, 73, 119, 212, 226, 426; ζ = 1/2: 98, 132, 182, 249, 259, 391; ζ = 3/4: 118, 161, 168, 247, 286, 311; ζ = 1: 123 (×2), 179, 229 (×2), 303.", "Along (ζ, ζ, ζ), ζ = 0: as above; ζ = 1/8*: 48 (×2), 77, 212 (×2), 346; ζ = 1/4*: 78 (×2), 142, 237 (×2), 438; ζ = 3/8*: 94 (×2), 204, 254 (×2), 416; ζ = 1/2: 100 (×2), 224, 262 (×2), 410."]}, "run_times": {"this_calculation": ["The learned potential PET-OMat, relaxation, and finite-displacement phonons in a supercell (256 atoms, 12 displacements): 11 s on 4 vCPUs (AMD EPYC).", "phonopy, phonon spectrum and thermal properties from given force constants (2 atoms): 2 s on 4 vCPUs (AMD EPYC).", "phonopy, phonon dispersion from given force constants (2 atoms): 1 s on 4 vCPUs (AMD EPYC).", "Together these used 56 vCPU-seconds."]}}